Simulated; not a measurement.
{"material": "amorphous Ca₂La₂O₅ on 4H-SiC", "family": "amorphous insulators on GaN and silicon carbide", "design": {"channel": "4H-SiC", "host": "Ca", "guest": "La", "share": 0.5, "nitrogen": 0}, "what": "one periodic stack of amorphous Ca₂La₂O₅ and 4H-SiC(0001), with two interfaces", "formula": "Ca20La20C120H24O62Si120", "method": "Quenched from the melt with the learned potential PET-MAD, and partly relaxed in r²SCAN with the channel's inner planes held. The barriers use this stack's line-up, HSE06 edges for the channel, and dielectric-dependent PBE0 edges for the vibrating glass. The channel is two mirrored halves, whose backs are capped with hydrogen and face each other across a gap.", "check_against_measurements": {"summary": "Barriers for holes were compared with 18 photoemission values from three groups, mostly of simple oxides on GaN. A change of insulator within one group's values was 0.63 eV off, against 1.03 eV for predicting no change, but among the metal oxides alone it was hardly better than predicting no change. Barriers for electrons failed the same check (1.6 eV off, no better than no change), and oxynitrides, the interface's own dipole and the other properties are unchecked.", "properties": {"barrier for holes": {"bar": "missed, with an error in a change of 0.63 eV, where 0.5 was allowed and predicting no change gives 1.03", "least_change_taken_as_resolved": "0.65 eV"}}, "failed": {"barrier for electrons": "an error in a change of 1.63 eV, against a bar of 0.50 and 1.60 for predicting no change"}}, "known_limit": "Against 12 measured cases on GaN and SiC, ten of this method's conduction edges were within about 0.8 eV, as often high as low. MgO's was about 3 eV too low, and that of an oxide of Al and Ti 1.5 eV too high. So a change in the barrier for electrons between insulators was no better than predicting none.", "caveats": ["By our own rule, a cell is partly crystallised if its cations' strongest Bragg peak is over half a perfect crystal's. Glassy ones have 0.15 to 0.4 of it, and some lie between.", "The hybrid's gaps of these glasses can miss those of real films by about 2 eV either way. Silica's is 9.9 eV against a measured 8.9 (Afanas'ev and Stesmans, 2000), and MgO's barriers on GaN are 2.3 eV for holes and 0.1 for electrons, against a measured 1.2 and 2.8 (Supardan and colleagues, 2019)."], "quench_ps": 13.8, "partly_crystallised": false, "strongest_bragg_peak_of_the_cations": 0.355, "barriers_ev": {"electrons": -0.501, "holes": 2.42}, "r2scan_gap_at_one_k_point_ev": 1.702, "largest_force_left_ev_angstrom": 0.158, "structure_from_learned_potential": {"lattice_angstrom": [[9.228, 5.328, 0.0], [-9.228, 5.328, 0.0], [0.0, 0.0, 48.44]], "sites_fractional": [["Si", 0.0006, 0.5002, 0.5663], ["Si", 0.169, 0.8352, 0.559], ["Si", 0.0026, 0.0026, 0.5667], ["Si", 0.167, 0.3348, 0.5654], ["Si", 0.3381, 0.671, 0.5669], ["Si", 0.3323, 0.1676, 0.5659], ["Si", 0.4972, 0.498, 0.5669], ["Si", 0.6664, 0.8322, 0.5664], ["Si", 0.503, 0.0027, 0.5672], ["Si", 0.668, 0.3344, 0.5677], ["Si", 0.8365, 0.6665, 0.5669], ["Si", 0.8334, 0.1668, 0.566], ["C", 0.1685, 0.6668, 0.5529], ["C", 0.3361, 0.002, 0.5526], ["C", 0.1667, 0.1675, 0.5525], ["C", 0.334, 0.5029, 0.5529], ["C", 0.5017, 0.8359, 0.5531], ["C", 0.5009, 0.3332, 0.5534], ["C", 0.6682, 0.6655, 0.5536], ["C", 0.8345, 0.9995, 0.5532], ["C", 0.6672, 0.1683, 0.5532], ["C", 0.8346, 0.5004, 0.5534], ["C", 0.0007, 0.8346, 0.5528], ["C", 0.9999, 0.3345, 0.5527], ["Si", 0.167, 0.6659, 0.5133], ["Si", 0.3346, 0.001, 0.5132], ["Si", 0.1665, 0.1671, 0.5139], ["Si", 0.3339, 0.5007, 0.5141], ["Si", 0.5007, 0.8339, 0.5142], ["Si", 0.5004, 0.3337, 0.5144], ["Si", 0.6666, 0.666, 0.5144], ["Si", 0.8334, 0.0001, 0.5142], ["Si", 0.6668, 0.167, 0.5143], ["Si", 0.8327, 0.4993, 0.5143], ["Si", 0.9993, 0.8335, 0.5133], ["Si", 0.9994, 0.3333, 0.5139], ["C", 0.1667, 0.5, 0.5009], ["C", 0.3333, 0.8333, 0.5009], ["C", 0.1667, 1.0, 0.5009], ["C", 0.3333, 0.3333, 0.5009], ["C", 0.5, 0.6667, 0.5009], ["C", 0.5, 0.1667, 0.5009], ["C", 0.6667, 0.5, 0.5009], ["C", 0.8333, 0.8333, 0.5009], ["C", 0.6667, 1.0, 0.5009], ["C", 0.8333, 0.3333, 0.5009], ["C", 0.0, 0.6667, 0.5009], ["C", 0.0, 0.1667, 0.5009], ["Si", 0.1667, 0.5, 0.4618], ["Si", 0.3333, 0.8333, 0.4618], ["Si", 0.1667, 1.0, 0.4618], ["Si", 0.3333, 0.3333, 0.4618], ["Si", 0.5, 0.6667, 0.4618], ["Si", 0.5, 0.1667, 0.4618], ["Si", 0.6667, 0.5, 0.4618], ["Si", 0.8333, 0.8333, 0.4618], ["Si", 0.6667, 1.0, 0.4618], ["Si", 0.8333, 0.3333, 0.4618], ["Si", 0.0, 0.6667, 0.4618], ["Si", 0.0, 0.1667, 0.4618], ["C", 0.1667, 0.6667, 0.4488], ["C", 0.3333, 0.0, 0.4488], ["C", 0.1667, 0.1667, 0.4488], ["C", 0.3333, 0.5, 0.4488], ["C", 0.5, 0.8333, 0.4488], ["C", 0.5, 0.3333, 0.4488], ["C", 0.6667, 0.6667, 0.4488], ["C", 0.8333, 0.0, 0.4488], ["C", 0.6667, 0.1667, 0.4488], ["C", 0.8333, 0.5, 0.4488], ["C", 0.0, 0.8333, 0.4488], ["C", 0.0, 0.3333, 0.4488], ["Si", 0.1667, 0.6667, 0.4098], ["Si", 0.3333, 0.0, 0.4098], ["Si", 0.1667, 0.1667, 0.4098], ["Si", 0.3333, 0.5, 0.4098], ["Si", 0.5, 0.8333, 0.4098], ["Si", 0.5, 0.3333, 0.4098], ["Si", 0.6667, 0.6667, 0.4098], ["Si", 0.8333, 0.0, 0.4098], ["Si", 0.6667, 0.1667, 0.4098], ["Si", 0.8333, 0.5, 0.4098], ["Si", 0.0, 0.8333, 0.4098], ["Si", 0.0, 0.3333, 0.4098], ["C", 1.0, 0.5, 0.3969], ["C", 0.1667, 0.8333, 0.3969], ["C", 0.0, 0.0, 0.3969], ["C", 0.1667, 0.3333, 0.3969], ["C", 0.3333, 0.6667, 0.3969], ["C", 0.3333, 0.1667, 0.3969], ["C", 0.5, 0.5, 0.3969], ["C", 0.6667, 0.8333, 0.3969], ["C", 0.5, 1.0, 0.3969], ["C", 0.6667, 0.3333, 0.3969], ["C", 0.8333, 0.6667, 0.3969], ["C", 0.8333, 0.1667, 0.3969], ["Si", 1.0, 0.5, 0.3578], ["Si", 0.1667, 0.8333, 0.3578], ["Si", 0.0, 0.0, 0.3578], ["Si", 0.1667, 0.3333, 0.3578], ["Si", 0.3333, 0.6667, 0.3578], ["Si", 0.3333, 0.1667, 0.3578], ["Si", 0.5, 0.5, 0.3578], ["Si", 0.6667, 0.8333, 0.3578], ["Si", 0.5, 1.0, 0.3578], ["Si", 0.6667, 0.3333, 0.3578], ["Si", 0.8333, 0.6667, 0.3578], ["Si", 0.8333, 0.1667, 0.3578], ["C", 0.1667, 0.6667, 0.3448], ["C", 0.3333, 0.0, 0.3448], ["C", 0.1667, 0.1667, 0.3448], ["C", 0.3333, 0.5, 0.3448], ["C", 0.5, 0.8333, 0.3448], ["C", 0.5, 0.3333, 0.3448], ["C", 0.6667, 0.6667, 0.3448], ["C", 0.8333, 0.0, 0.3448], ["C", 0.6667, 0.1667, 0.3448], ["C", 0.8333, 0.5, 0.3448], ["C", 0.0, 0.8333, 0.3448], ["C", 0.0, 0.3333, 0.3448], ["H", 0.1667, 0.6667, 0.3227], ["H", 0.3333, 0.0, 0.3227], ["H", 0.1667, 0.1667, 0.3227], ["H", 0.3333, 0.5, 0.3227], ["H", 0.5, 0.8333, 0.3227], ["H", 0.5, 0.3333, 0.3227], ["H", 0.6667, 0.6667, 0.3227], ["H", 0.8333, 0.0, 0.3227], ["H", 0.6667, 0.1667, 0.3227], ["H", 0.8333, 0.5, 0.3227], ["H", 0.0, 0.8333, 0.3227], ["H", 0.0, 0.3333, 0.3227], ["Si", 0.9965, 0.4977, 0.9989], ["Si", 0.1675, 0.8357, 0.9984], ["Si", 0.0031, 0.0055, 0.9979], ["Si", 0.1684, 0.3391, 0.9993], ["Si", 0.3365, 0.6677, 0.9973], ["Si", 0.3348, 0.1758, 0.0001], ["Si", 0.5144, 0.5069, 0.9991], ["Si", 0.668, 0.8385, 0.9991], ["Si", 0.4945, 0.0037, 0.9974], ["Si", 0.6662, 0.3329, 0.0089], ["Si", 0.8383, 0.6746, 0.0009], ["Si", 0.8359, 0.1686, 0.9988], ["C", 0.1664, 0.6664, 0.0113], ["C", 0.3323, 0.0046, 0.0121], ["C", 0.1669, 0.1711, 0.0126], ["C", 0.3408, 0.5034, 0.0116], ["C", 0.4991, 0.838, 0.0114], ["C", 0.5017, 0.3367, 0.0144], ["C", 0.6717, 0.6739, 0.0134], ["C", 0.836, 0.0034, 0.0124], ["C", 0.6663, 0.1649, 0.0126], ["C", 0.8333, 0.5026, 0.0135], ["C", 0.0045, 0.8395, 0.0126], ["C", 0.9998, 0.3354, 0.0128], ["Si", 0.1671, 0.6665, 0.051], ["Si", 0.3325, 1.0, 0.0513], ["Si", 0.1659, 0.1668, 0.0515], ["Si", 0.3349, 0.5012, 0.0511], ["Si", 0.4991, 0.8338, 0.0509], ["Si", 0.4992, 0.3339, 0.0532], ["Si", 0.6672, 0.6686, 0.0519], ["Si", 0.8344, 0.0006, 0.0514], ["Si", 0.6663, 0.1647, 0.0525], ["Si", 0.8343, 0.5012, 0.0529], ["Si", 0.0012, 0.8354, 0.0516], ["Si", 0.0005, 0.3336, 0.0516], ["C", 0.1667, 0.5, 0.0649], ["C", 0.3333, 0.8333, 0.0649], ["C", 0.1667, 1.0, 0.0649], ["C", 0.3333, 0.3333, 0.0649], ["C", 0.5, 0.6667, 0.0649], ["C", 0.5, 0.1667, 0.0649], ["C", 0.6667, 0.5, 0.0649], ["C", 0.8333, 0.8333, 0.0649], ["C", 0.6667, 1.0, 0.0649], ["C", 0.8333, 0.3333, 0.0649], ["C", 0.0, 0.6667, 0.0649], ["C", 0.0, 0.1667, 0.0649], ["Si", 0.1667, 0.5, 0.104], ["Si", 0.3333, 0.8333, 0.104], ["Si", 0.1667, 1.0, 0.104], ["Si", 0.3333, 0.3333, 0.104], ["Si", 0.5, 0.6667, 0.104], ["Si", 0.5, 0.1667, 0.104], ["Si", 0.6667, 0.5, 0.104], ["Si", 0.8333, 0.8333, 0.104], ["Si", 0.6667, 1.0, 0.104], ["Si", 0.8333, 0.3333, 0.104], ["Si", 0.0, 0.6667, 0.104], ["Si", 0.0, 0.1667, 0.104], ["C", 0.1667, 0.6667, 0.117], ["C", 0.3333, 0.0, 0.117], ["C", 0.1667, 0.1667, 0.117], ["C", 0.3333, 0.5, 0.117], ["C", 0.5, 0.8333, 0.117], ["C", 0.5, 0.3333, 0.117], ["C", 0.6667, 0.6667, 0.117], ["C", 0.8333, 0.0, 0.117], ["C", 0.6667, 0.1667, 0.117], ["C", 0.8333, 0.5, 0.117], ["C", 0.0, 0.8333, 0.117], ["C", 0.0, 0.3333, 0.117], ["Si", 0.1667, 0.6667, 0.1559], ["Si", 0.3333, 0.0, 0.1559], ["Si", 0.1667, 0.1667, 0.1559], ["Si", 0.3333, 0.5, 0.1559], ["Si", 0.5, 0.8333, 0.1559], ["Si", 0.5, 0.3333, 0.1559], ["Si", 0.6667, 0.6667, 0.1559], ["Si", 0.8333, 0.0, 0.1559], ["Si", 0.6667, 0.1667, 0.1559], ["Si", 0.8333, 0.5, 0.1559], ["Si", 0.0, 0.8333, 0.1559], ["Si", 0.0, 0.3333, 0.1559], ["C", 1.0, 0.5, 0.1688], ["C", 0.1667, 0.8333, 0.1688], ["C", 0.0, 0.0, 0.1688], ["C", 0.1667, 0.3333, 0.1688], ["C", 0.3333, 0.6667, 0.1688], ["C", 0.3333, 0.1667, 0.1688], ["C", 0.5, 0.5, 0.1688], ["C", 0.6667, 0.8333, 0.1688], ["C", 0.5, 1.0, 0.1688], ["C", 0.6667, 0.3333, 0.1688], ["C", 0.8333, 0.6667, 0.1688], ["C", 0.8333, 0.1667, 0.1688], ["Si", 1.0, 0.5, 0.2079], ["Si", 0.1667, 0.8333, 0.2079], ["Si", 0.0, 0.0, 0.2079], ["Si", 0.1667, 0.3333, 0.2079], ["Si", 0.3333, 0.6667, 0.2079], ["Si", 0.3333, 0.1667, 0.2079], ["Si", 0.5, 0.5, 0.2079], ["Si", 0.6667, 0.8333, 0.2079], ["Si", 0.5, 1.0, 0.2079], ["Si", 0.6667, 0.3333, 0.2079], ["Si", 0.8333, 0.6667, 0.2079], ["Si", 0.8333, 0.1667, 0.2079], ["C", 0.1667, 0.6667, 0.2209], ["C", 0.3333, 0.0, 0.2209], ["C", 0.1667, 0.1667, 0.2209], ["C", 0.3333, 0.5, 0.2209], ["C", 0.5, 0.8333, 0.2209], ["C", 0.5, 0.3333, 0.2209], ["C", 0.6667, 0.6667, 0.2209], ["C", 0.8333, 0.0, 0.2209], ["C", 0.6667, 0.1667, 0.2209], ["C", 0.8333, 0.5, 0.2209], ["C", 0.0, 0.8333, 0.2209], ["C", 0.0, 0.3333, 0.2209], ["H", 0.1667, 0.6667, 0.243], ["H", 0.3333, 0.0, 0.243], ["H", 0.1667, 0.1667, 0.243], ["H", 0.3333, 0.5, 0.243], ["H", 0.5, 0.8333, 0.243], ["H", 0.5, 0.3333, 0.243], ["H", 0.6667, 0.6667, 0.243], ["H", 0.8333, 0.0, 0.243], ["H", 0.6667, 0.1667, 0.243], ["H", 0.8333, 0.5, 0.243], ["H", 0.0, 0.8333, 0.243], ["H", 0.0, 0.3333, 0.243], ["Ca", 0.2096, 0.9715, 0.7478], ["O", 0.855, 0.6752, 0.6004], ["O", 0.0489, 0.9328, 0.7814], ["La", 0.89, 0.0053, 0.7585], ["O", 0.1784, 0.7403, 0.8437], ["O", 0.3166, 0.1761, 0.6621], ["La", 0.8897, 0.2826, 0.8117], ["Ca", 0.1863, 0.5006, 0.6259], ["O", 0.4664, 0.1587, 0.8926], ["Ca", 0.8166, 0.8678, 0.6928], ["O", 0.2043, 0.2019, 0.9116], ["O", 0.9156, 0.375, 0.7067], ["O", 0.5496, 0.5021, 0.9666], ["O", 0.8721, 0.5417, 0.9076], ["O", 0.6435, 0.1672, 0.6622], ["O", 0.9036, 0.5377, 0.7798], ["O", 0.1835, 0.736, 0.724], ["O", 0.7184, 0.8695, 0.9065], ["O", 0.9765, 0.2537, 0.7636], ["O", 0.5652, 0.89, 0.8578], ["Ca", 0.7465, 0.4652, 0.9487], ["La", 0.4978, 0.6723, 0.8867], ["O", 0.6744, 0.3363, 0.6015], ["O", 0.3338, 0.6599, 0.9636], ["O", 0.4899, 0.4941, 0.6002], ["Ca", 0.0558, 0.7186, 0.628], ["La", 0.8408, 0.3183, 0.6343], ["Ca", 0.6547, 0.0051, 0.9387], ["O", 0.3875, 0.5316, 0.8469], ["Ca", 0.8269, 0.817, 0.9408], ["La", 0.0401, 0.2374, 0.6981], ["La", 0.345, 0.2921, 0.8742], ["O", 0.4905, 0.0209, 0.9639], ["La", 0.3707, 0.9527, 0.8635], ["Ca", 0.9999, 0.7195, 0.8738], ["O", 0.6595, 0.8269, 0.5999], ["Ca", 0.4649, 0.1728, 0.8005], ["O", 0.4004, 0.1044, 0.7149], ["Ca", 0.1534, 0.5047, 0.8586], ["O", 0.2044, 0.8427, 0.9009], ["O", 0.6382, 0.472, 0.6683], ["Ca", 0.49, 0.8537, 0.6312], ["O", 0.1653, 0.3356, 0.5987], ["Ca", 0.359, 0.4229, 0.9404], ["O", 0.7796, 0.0363, 0.7175], ["Ca", 0.3847, 0.7856, 0.756], ["La", 0.6612, 0.1722, 0.7085], ["O", 0.8494, 0.6711, 0.9677], ["O", 0.8277, 0.1658, 0.9655], ["O", 0.7986, 0.7093, 0.7253], ["O", 0.6642, 0.3974, 0.7253], ["Ca", 0.8354, 0.9964, 0.6264], ["La", 0.7429, 0.3312, 0.8834], ["La", 0.0709, 0.05, 0.8238], ["La", 0.8534, 0.5682, 0.6933], ["O", 0.8375, 0.0327, 0.8077], ["O", 0.5405, 0.7372, 0.7808], ["Ca", 0.2129, 0.627, 0.6864], ["La", 0.2854, 0.0437, 0.9336], ["O", 0.9681, 0.4868, 0.9656], ["O", 0.0233, 0.5333, 0.6561], ["O", 0.4974, 0.009, 0.6005], ["La", 0.4429, 0.3434, 0.697], ["O", 0.1626, 0.3461, 0.966], ["O", 0.0911, 0.2795, 0.8354], ["O", 0.6447, 0.1575, 0.8203], ["La", 0.6644, 0.6303, 0.6307], ["O", 0.9135, 0.4291, 0.8509], ["O", 0.0061, 0.9982, 0.6001], ["O", 0.353, 0.9418, 0.7803], ["O", 0.3252, 0.1563, 0.5989], ["O", 0.8324, 0.1663, 0.5995], ["O", 0.1717, 0.8375, 0.9645], ["La", 0.7068, 0.5543, 0.7626], ["O", 0.6675, 0.8195, 0.6558], ["La", 0.0304, 0.4843, 0.7498], ["O", 0.286, 0.8184, 0.6566], ["Ca", 0.1312, 0.7467, 0.7999], ["O", 0.6707, 0.8419, 0.9657], ["O", 0.9537, 0.9022, 0.8599], ["La", 0.2123, 0.9524, 0.6838], ["O", 0.2197, 0.5995, 0.781], ["O", 0.0122, 0.5106, 0.6], ["O", 0.5125, 0.475, 0.9002], ["Ca", 0.5949, 0.9242, 0.8116], ["Ca", 0.4857, 0.1766, 0.6291], ["O", 0.0689, 0.0423, 0.7173], ["La", 0.1505, 0.6422, 0.9348], ["O", 0.9897, 0.196, 0.6529], ["Ca", 0.0089, 0.1964, 0.9369], ["O", 0.335, 0.6798, 0.6004], ["O", 0.9618, 0.7893, 0.666], ["O", 0.4885, 0.3915, 0.7844], ["O", 0.3134, 0.1138, 0.8374], ["O", 0.2699, 0.4437, 0.6931], ["Ca", 0.1743, 0.179, 0.6266], ["O", 0.8198, 0.1831, 0.902], ["La", 0.372, 0.514, 0.8004], ["La", 0.8147, 0.0152, 0.8709], ["O", 0.2587, 0.5577, 0.9015], ["O", 0.3494, 0.2084, 0.9672], ["O", 0.0056, 0.0091, 0.9638]]}, "structure_after_r2scan": {"lattice_angstrom": [[9.228, 5.328, 0.0], [-9.228, 5.328, 0.0], [0.0, 0.0, 48.44]], "sites_fractional": [["Si", 0.997, 0.4972, 0.5663], ["Si", 0.1674, 0.8339, 0.5577], ["Si", 0.0005, 0.0003, 0.5666], ["Si", 0.165, 0.3339, 0.5655], ["Si", 0.3367, 0.6702, 0.5665], ["Si", 0.3302, 0.1659, 0.5659], ["Si", 0.4944, 0.4953, 0.5668], ["Si", 0.6633, 0.8292, 0.5663], ["Si", 0.501, 0.0012, 0.5671], ["Si", 0.6665, 0.3326, 0.5678], ["Si", 0.8337, 0.6642, 0.5667], ["Si", 0.8314, 0.1634, 0.5658], ["C", 0.1659, 0.665, 0.5531], ["C", 0.3345, 0.0008, 0.5525], ["C", 0.165, 0.1665, 0.5527], ["C", 0.3322, 0.5015, 0.553], ["C", 0.5001, 0.8349, 0.553], ["C", 0.4994, 0.3314, 0.5536], ["C", 0.6657, 0.6632, 0.5537], ["C", 0.8323, 0.9967, 0.5532], ["C", 0.666, 0.1668, 0.5534], ["C", 0.8324, 0.4987, 0.5534], ["C", 0.9989, 0.8327, 0.5528], ["C", 0.9977, 0.3324, 0.5528], ["Si", 0.1665, 0.6655, 0.5131], ["Si", 0.3345, 0.0009, 0.513], ["Si", 0.1662, 0.1672, 0.514], ["Si", 0.3338, 0.5005, 0.5142], ["Si", 0.5007, 0.8338, 0.5142], ["Si", 0.5002, 0.3334, 0.5145], ["Si", 0.6661, 0.6653, 0.5145], ["Si", 0.8331, 0.9997, 0.5142], ["Si", 0.6666, 0.1667, 0.5144], ["Si", 0.8321, 0.4987, 0.5143], ["Si", 0.9989, 0.8332, 0.5131], ["Si", 0.9989, 0.3328, 0.514], ["C", 0.1667, 0.5, 0.5009], ["C", 0.3333, 0.8333, 0.5009], ["C", 0.1667, 1.0, 0.5009], ["C", 0.3333, 0.3333, 0.5009], ["C", 0.5, 0.6667, 0.5009], ["C", 0.5, 0.1667, 0.5009], ["C", 0.6667, 0.5, 0.5009], ["C", 0.8333, 0.8333, 0.5009], ["C", 0.6667, 1.0, 0.5009], ["C", 0.8333, 0.3333, 0.5009], ["C", 0.0, 0.6667, 0.5009], ["C", 0.0, 0.1667, 0.5009], ["Si", 0.1667, 0.5, 0.4618], ["Si", 0.3333, 0.8333, 0.4618], ["Si", 0.1667, 1.0, 0.4618], ["Si", 0.3333, 0.3333, 0.4618], ["Si", 0.5, 0.6667, 0.4618], ["Si", 0.5, 0.1667, 0.4618], ["Si", 0.6667, 0.5, 0.4618], ["Si", 0.8333, 0.8333, 0.4618], ["Si", 0.6667, 1.0, 0.4618], ["Si", 0.8333, 0.3333, 0.4618], ["Si", 0.0, 0.6667, 0.4618], ["Si", 0.0, 0.1667, 0.4618], ["C", 0.1667, 0.6667, 0.4488], ["C", 0.3333, 0.0, 0.4488], ["C", 0.1667, 0.1667, 0.4488], ["C", 0.3333, 0.5, 0.4488], ["C", 0.5, 0.8333, 0.4488], ["C", 0.5, 0.3333, 0.4488], ["C", 0.6667, 0.6667, 0.4488], ["C", 0.8333, 0.0, 0.4488], ["C", 0.6667, 0.1667, 0.4488], ["C", 0.8333, 0.5, 0.4488], ["C", 0.0, 0.8333, 0.4488], ["C", 0.0, 0.3333, 0.4488], ["Si", 0.1667, 0.6667, 0.4098], ["Si", 0.3333, 0.0, 0.4098], ["Si", 0.1667, 0.1667, 0.4098], ["Si", 0.3333, 0.5, 0.4098], ["Si", 0.5, 0.8333, 0.4098], ["Si", 0.5, 0.3333, 0.4098], ["Si", 0.6667, 0.6667, 0.4098], ["Si", 0.8333, 0.0, 0.4098], ["Si", 0.6667, 0.1667, 0.4098], ["Si", 0.8333, 0.5, 0.4098], ["Si", 0.0, 0.8333, 0.4098], ["Si", 0.0, 0.3333, 0.4098], ["C", 1.0, 0.5, 0.3969], ["C", 0.1667, 0.8333, 0.3969], ["C", 0.0, 0.0, 0.3969], ["C", 0.1667, 0.3333, 0.3969], ["C", 0.3333, 0.6667, 0.3969], ["C", 0.3333, 0.1667, 0.3969], ["C", 0.5, 0.5, 0.3969], ["C", 0.6667, 0.8333, 0.3969], ["C", 0.5, 1.0, 0.3969], ["C", 0.6667, 0.3333, 0.3969], ["C", 0.8333, 0.6667, 0.3969], ["C", 0.8333, 0.1667, 0.3969], ["Si", 1.0, 0.5, 0.3578], ["Si", 0.1667, 0.8333, 0.3578], ["Si", 0.0, 0.0, 0.3578], ["Si", 0.1667, 0.3333, 0.3578], ["Si", 0.3333, 0.6667, 0.3578], ["Si", 0.3333, 0.1667, 0.3578], ["Si", 0.5, 0.5, 0.3578], ["Si", 0.6667, 0.8333, 0.3578], ["Si", 0.5, 1.0, 0.3578], ["Si", 0.6667, 0.3333, 0.3578], ["Si", 0.8333, 0.6667, 0.3578], ["Si", 0.8333, 0.1667, 0.3578], ["C", 0.1667, 0.6667, 0.3448], ["C", 0.3333, 0.0, 0.3448], ["C", 0.1667, 0.1667, 0.3448], ["C", 0.3333, 0.5, 0.3448], ["C", 0.5, 0.8333, 0.3448], ["C", 0.5, 0.3333, 0.3448], ["C", 0.6667, 0.6667, 0.3448], ["C", 0.8333, 0.0, 0.3448], ["C", 0.6667, 0.1667, 0.3448], ["C", 0.8333, 0.5, 0.3448], ["C", 0.0, 0.8333, 0.3448], ["C", 0.0, 0.3333, 0.3448], ["H", 0.1667, 0.6667, 0.3227], ["H", 0.3333, 0.0, 0.3227], ["H", 0.1667, 0.1667, 0.3227], ["H", 0.3333, 0.5, 0.3227], ["H", 0.5, 0.8333, 0.3227], ["H", 0.5, 0.3333, 0.3227], ["H", 0.6667, 0.6667, 0.3227], ["H", 0.8333, 0.0, 0.3227], ["H", 0.6667, 0.1667, 0.3227], ["H", 0.8333, 0.5, 0.3227], ["H", 0.0, 0.8333, 0.3227], ["H", 0.0, 0.3333, 0.3227], ["Si", 0.9955, 0.4948, 0.9995], ["Si", 0.1652, 0.8304, 0.9986], ["Si", 0.0013, 0.0022, 0.9985], ["Si", 0.1684, 0.3375, 0.9989], ["Si", 0.3365, 0.6672, 0.9981], ["Si", 0.3329, 0.1701, 0.0001], ["Si", 0.5119, 0.5042, 0.999], ["Si", 0.6674, 0.8355, 0.9998], ["Si", 0.4948, 0.001, 0.998], ["Si", 0.6647, 0.3311, 0.0094], ["Si", 0.836, 0.6708, 0.0009], ["Si", 0.8351, 0.1657, 0.9988], ["C", 0.1654, 0.6636, 0.0117], ["C", 0.331, 0.0005, 0.0121], ["C", 0.1665, 0.1692, 0.0123], ["C", 0.3394, 0.5016, 0.0116], ["C", 0.4995, 0.8364, 0.0119], ["C", 0.4994, 0.3335, 0.0142], ["C", 0.6699, 0.6704, 0.0134], ["C", 0.835, 0.0012, 0.0128], ["C", 0.6661, 0.1642, 0.0124], ["C", 0.8323, 0.5003, 0.0137], ["C", 0.0028, 0.836, 0.0126], ["C", 0.9996, 0.3326, 0.0126], ["Si", 0.1669, 0.6659, 0.0511], ["Si", 0.332, 0.9991, 0.0513], ["Si", 0.1658, 0.1665, 0.0514], ["Si", 0.3348, 0.5007, 0.051], ["Si", 0.4992, 0.8335, 0.0511], ["Si", 0.4987, 0.3333, 0.0532], ["Si", 0.6669, 0.668, 0.0519], ["Si", 0.8344, 0.0004, 0.0515], ["Si", 0.6664, 0.1648, 0.0526], ["Si", 0.8338, 0.5008, 0.0531], ["Si", 0.0007, 0.8347, 0.0515], ["Si", 0.0006, 0.3329, 0.0515], ["C", 0.1667, 0.5, 0.0649], ["C", 0.3333, 0.8333, 0.0649], ["C", 0.1667, 1.0, 0.0649], ["C", 0.3333, 0.3333, 0.0649], ["C", 0.5, 0.6667, 0.0649], ["C", 0.5, 0.1667, 0.0649], ["C", 0.6667, 0.5, 0.0649], ["C", 0.8333, 0.8333, 0.0649], ["C", 0.6667, 1.0, 0.0649], ["C", 0.8333, 0.3333, 0.0649], ["C", 0.0, 0.6667, 0.0649], ["C", 0.0, 0.1667, 0.0649], ["Si", 0.1667, 0.5, 0.104], ["Si", 0.3333, 0.8333, 0.104], ["Si", 0.1667, 1.0, 0.104], ["Si", 0.3333, 0.3333, 0.104], ["Si", 0.5, 0.6667, 0.104], ["Si", 0.5, 0.1667, 0.104], ["Si", 0.6667, 0.5, 0.104], ["Si", 0.8333, 0.8333, 0.104], ["Si", 0.6667, 1.0, 0.104], ["Si", 0.8333, 0.3333, 0.104], ["Si", 0.0, 0.6667, 0.104], ["Si", 0.0, 0.1667, 0.104], ["C", 0.1667, 0.6667, 0.117], ["C", 0.3333, 0.0, 0.117], ["C", 0.1667, 0.1667, 0.117], ["C", 0.3333, 0.5, 0.117], ["C", 0.5, 0.8333, 0.117], ["C", 0.5, 0.3333, 0.117], ["C", 0.6667, 0.6667, 0.117], ["C", 0.8333, 0.0, 0.117], ["C", 0.6667, 0.1667, 0.117], ["C", 0.8333, 0.5, 0.117], ["C", 0.0, 0.8333, 0.117], ["C", 0.0, 0.3333, 0.117], ["Si", 0.1667, 0.6667, 0.1559], ["Si", 0.3333, 0.0, 0.1559], ["Si", 0.1667, 0.1667, 0.1559], ["Si", 0.3333, 0.5, 0.1559], ["Si", 0.5, 0.8333, 0.1559], ["Si", 0.5, 0.3333, 0.1559], ["Si", 0.6667, 0.6667, 0.1559], ["Si", 0.8333, 0.0, 0.1559], ["Si", 0.6667, 0.1667, 0.1559], ["Si", 0.8333, 0.5, 0.1559], ["Si", 0.0, 0.8333, 0.1559], ["Si", 0.0, 0.3333, 0.1559], ["C", 1.0, 0.5, 0.1688], ["C", 0.1667, 0.8333, 0.1688], ["C", 0.0, 0.0, 0.1688], ["C", 0.1667, 0.3333, 0.1688], ["C", 0.3333, 0.6667, 0.1688], ["C", 0.3333, 0.1667, 0.1688], ["C", 0.5, 0.5, 0.1688], ["C", 0.6667, 0.8333, 0.1688], ["C", 0.5, 1.0, 0.1688], ["C", 0.6667, 0.3333, 0.1688], ["C", 0.8333, 0.6667, 0.1688], ["C", 0.8333, 0.1667, 0.1688], ["Si", 1.0, 0.5, 0.2079], ["Si", 0.1667, 0.8333, 0.2079], ["Si", 0.0, 0.0, 0.2079], ["Si", 0.1667, 0.3333, 0.2079], ["Si", 0.3333, 0.6667, 0.2079], ["Si", 0.3333, 0.1667, 0.2079], ["Si", 0.5, 0.5, 0.2079], ["Si", 0.6667, 0.8333, 0.2079], ["Si", 0.5, 1.0, 0.2079], ["Si", 0.6667, 0.3333, 0.2079], ["Si", 0.8333, 0.6667, 0.2079], ["Si", 0.8333, 0.1667, 0.2079], ["C", 0.1667, 0.6667, 0.2209], ["C", 0.3333, 0.0, 0.2209], ["C", 0.1667, 0.1667, 0.2209], ["C", 0.3333, 0.5, 0.2209], ["C", 0.5, 0.8333, 0.2209], ["C", 0.5, 0.3333, 0.2209], ["C", 0.6667, 0.6667, 0.2209], ["C", 0.8333, 0.0, 0.2209], ["C", 0.6667, 0.1667, 0.2209], ["C", 0.8333, 0.5, 0.2209], ["C", 0.0, 0.8333, 0.2209], ["C", 0.0, 0.3333, 0.2209], ["H", 0.1667, 0.6667, 0.243], ["H", 0.3333, 0.0, 0.243], ["H", 0.1667, 0.1667, 0.243], ["H", 0.3333, 0.5, 0.243], ["H", 0.5, 0.8333, 0.243], ["H", 0.5, 0.3333, 0.243], ["H", 0.6667, 0.6667, 0.243], ["H", 0.8333, 0.0, 0.243], ["H", 0.6667, 0.1667, 0.243], ["H", 0.8333, 0.5, 0.243], ["H", 0.0, 0.8333, 0.243], ["H", 0.0, 0.3333, 0.243], ["Ca", 0.2192, 0.9071, 0.7474], ["O", 0.8507, 0.6726, 0.6004], ["O", 0.0595, 0.8898, 0.7802], ["La", 0.8943, 0.9571, 0.7548], ["O", 0.157, 0.6898, 0.8453], ["O", 0.2992, 0.1581, 0.6615], ["La", 0.8829, 0.2254, 0.8084], ["Ca", 0.1836, 0.5051, 0.6248], ["O", 0.4755, 0.1141, 0.8919], ["Ca", 0.7894, 0.8318, 0.6923], ["O", 0.2058, 0.1703, 0.9112], ["O", 0.8806, 0.3327, 0.7071], ["O", 0.5445, 0.4948, 0.9665], ["O", 0.878, 0.5113, 0.9069], ["O", 0.6279, 0.1357, 0.6605], ["O", 0.884, 0.4912, 0.7794], ["O", 0.1749, 0.6846, 0.7278], ["O", 0.7008, 0.8321, 0.9065], ["O", 0.9768, 0.2089, 0.7598], ["O", 0.5536, 0.8343, 0.8559], ["Ca", 0.7509, 0.4602, 0.9477], ["La", 0.4928, 0.6245, 0.8865], ["O", 0.6735, 0.3348, 0.6018], ["O", 0.3368, 0.6666, 0.9645], ["O", 0.4827, 0.4873, 0.6003], ["Ca", 0.0352, 0.6954, 0.6291], ["La", 0.8347, 0.3004, 0.6344], ["Ca", 0.6497, 0.9886, 0.939], ["O", 0.3758, 0.4704, 0.8487], ["Ca", 0.8263, 0.8127, 0.942], ["La", 0.0189, 0.2077, 0.6986], ["La", 0.3453, 0.2461, 0.8734], ["O", 0.493, 0.0168, 0.9643], ["La", 0.3658, 0.9037, 0.8632], ["Ca", 0.0011, 0.7023, 0.8767], ["O", 0.6529, 0.8193, 0.5998], ["Ca", 0.4557, 0.1115, 0.7997], ["O", 0.3766, 0.0601, 0.7136], ["Ca", 0.1455, 0.4625, 0.8585], ["O", 0.2071, 0.8163, 0.9021], ["O", 0.617, 0.4469, 0.668], ["Ca", 0.4835, 0.8519, 0.6311], ["O", 0.1616, 0.3361, 0.5989], ["Ca", 0.357, 0.3801, 0.9399], ["O", 0.7583, 0.997, 0.7176], ["Ca", 0.3718, 0.7041, 0.757], ["La", 0.6361, 0.1276, 0.7068], ["O", 0.8447, 0.6631, 0.9677], ["O", 0.8255, 0.1591, 0.9653], ["O", 0.7839, 0.6847, 0.7279], ["O", 0.6313, 0.3657, 0.7249], ["Ca", 0.8273, 0.981, 0.626], ["La", 0.745, 0.2944, 0.8845], ["La", 0.0629, 0.9988, 0.822], ["La", 0.8255, 0.5336, 0.6943], ["O", 0.8346, 0.978, 0.8046], ["O", 0.5248, 0.6519, 0.7811], ["Ca", 0.2031, 0.6046, 0.687], ["La", 0.2957, 0.0188, 0.9344], ["O", 0.9652, 0.4811, 0.9663], ["O", 0.0083, 0.5109, 0.6579], ["O", 0.493, 0.0076, 0.6004], ["La", 0.422, 0.316, 0.6978], ["O", 0.1661, 0.3454, 0.9652], ["O", 0.1041, 0.2376, 0.8281], ["O", 0.6393, 0.0952, 0.8165], ["La", 0.6566, 0.6172, 0.6303], ["O", 0.9033, 0.3446, 0.8506], ["O", 0.0028, 0.9925, 0.6001], ["O", 0.3558, 0.8762, 0.7802], ["O", 0.321, 0.1523, 0.5989], ["O", 0.8299, 0.1563, 0.5994], ["O", 0.1674, 0.8253, 0.9647], ["La", 0.6796, 0.5145, 0.7644], ["O", 0.6483, 0.7983, 0.6557], ["La", 0.0124, 0.4397, 0.7493], ["O", 0.2662, 0.7927, 0.6567], ["Ca", 0.119, 0.6906, 0.8001], ["O", 0.6709, 0.8364, 0.9665], ["O", 0.9421, 0.8684, 0.8606], ["La", 0.1885, 0.9352, 0.6815], ["O", 0.1961, 0.5346, 0.7837], ["O", 0.0062, 0.5047, 0.6002], ["O", 0.5162, 0.4292, 0.9002], ["Ca", 0.5889, 0.8613, 0.8092], ["Ca", 0.483, 0.1772, 0.6286], ["O", 0.0492, 0.0074, 0.714], ["La", 0.1531, 0.616, 0.9355], ["O", 0.9775, 0.1775, 0.653], ["Ca", 0.0085, 0.1836, 0.9374], ["O", 0.3319, 0.6807, 0.6], ["O", 0.9313, 0.754, 0.6661], ["O", 0.4698, 0.327, 0.786], ["O", 0.3067, 0.0585, 0.8373], ["O", 0.2516, 0.4175, 0.6996], ["Ca", 0.1674, 0.1756, 0.6254], ["O", 0.8183, 0.1448, 0.9038], ["La", 0.3354, 0.4286, 0.802], ["La", 0.7994, 0.9741, 0.8708], ["O", 0.2552, 0.5254, 0.9014], ["O", 0.3461, 0.1932, 0.9668], ["O", 0.001, 0.0032, 0.9645]]}, "definitions": "The barrier for holes is the channel's valence edge less the insulator's, and that for electrons is the insulator's conduction edge less the channel's. By our own rule, the glass's valence edge passes over one filled level for every 20 anions, which in oxides usually puts it 0.2 to 0.7 eV under the highest, and with nitrogen can put it further. Its conduction edge passes over up to as many empty levels that are spread over fewer than ten atoms.", "run_times": ["r²SCAN and HSE06 on the channel's crystal (8 atoms): 8 s on 16 vCPUs (Intel Xeon).", "melt, quench and vibrations of the glass with PET-MAD, 6 runs (99 atoms): 1,906 to 2,664 s each on 4 vCPUs (AMD EPYC).", "r²SCAN relaxation of the glass in the DFT code, 6 runs (99 atoms): 201 to 595 s each on 16 vCPUs (AMD EPYC).", "levels of the glass in the DFT code, once with HSE06 and twice with dielectric-dependent PBE0, 6 runs (99 atoms): 333 to 953 s each on 16 vCPUs (AMD EPYC, Intel Xeon).", "melt and quench of the insulator on the channel with PET-MAD, 10 runs (270 atoms): 987 to 1,570 s each on 16 vCPUs (AMD EPYC, Intel Xeon).", "r²SCAN relaxation of the stack in the DFT code, 10 runs (366 atoms): 241 to 545 s each on 16 vCPUs (AMD EPYC, Intel Xeon)."]}